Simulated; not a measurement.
{"formula": "AcFeTeO6", "space_group": "P-31c", "property": "magnetocrystalline anisotropy and orbital moments", "method": {"name": "r²SCAN with spin–orbit coupling, in the projected form, by second variation", "program": "dft", "known_error": "On insulators with first-row d³ or high-spin d⁵ ions in our tests, it missed the measured anisotropy by up to 0.35 meV per magnetic atom. On eight of those in the DFT code, second variation missed by up to 0.13 meV, which was half of that crystal's measured value, and gave the wrong sign for one with a tiny anisotropy. r²SCAN has no unique form for spins that can tilt. On 60 random magnets with small cells, in the DFT code but with older PAW data and coarser k-meshes, the spin–orbit part in its multicollinear form, which we trust less, differed from the projected form's by a median of 21%, and had the other sign for 6. In the projected form, second variation came within 10% of self-consistent runs for 56 of the 58 of those that had both."}, "notes": ["These values belong to the calculated collinear order, which may well not be the real one, and another order would have others.", "With so heavy an element, second variation can be a third off a self-consistent result.", "The anisotropy is for 0 K, and includes the dipolar energy. We haven't tested the orbital moments against measurements.", "The remaining notes are on the crystal's structure and ground state.", "In our tests on oxides, the gap in r²SCAN with a U missed measured ones by 0.5 eV on average, and was about as often too wide as too narrow.", "r²SCAN+U can choose the wrong magnetic order, or give one to a crystal that really has none."], "values": {"anisotropy_constant_MJ_per_m3": 0.05, "anisotropy_energy_meV_per_magnetic_atom": 0.04, "easy_axis": "[104]", "hard_axis": "[120]", "direction_is_clear_of_the_known_error": false, "orbital_moments_μB": {"spins along [104]": {"Fe": 0.014}, "spins along [1 0 −0.06]": {"Fe": 0.014}}}, "structure": {"cell": {"a": 5.25, "c": 10.739}, "sites": [["Fe", "2c", "1/3", "2/3", 0.25], ["Ac", "2b", 0, 0, 0], ["Te", "2d", "2/3", "1/3", 0.25], ["O", "12i", 0.0143, 0.3852, 0.6477]], "relaxed_in": "r²SCAN+U (U = 2.5 eV on Fe)", "starting_structure": "a guess, made by putting other elements into another crystal's structure, and relaxing or resizing it with learned potentials"}, "ground_state": {"method": "r²SCAN+U", "program": "dft", "energy_above_hull_meV_per_atom": 0, "magnetic_order": "antiferromagnetic"}, "notes_on_the_results": {"notes": ["In the calculated order, spins are opposed in 2/3 of the Fe–Fe pairs at 5.25 Å and in 1/3 at 6.17 Å. The real crystal's pattern can be another.", "Spin–orbit coupling is added to the collinear state by second variation. In r²SCAN the spin moments within atomic spheres are Fe ±3.95, O ±0.10 μB. This calculation leaves out the U, so its moments and gap differ from the ground state's. Without spin–orbit coupling, and on a rough k-mesh, the gap is about 1.8 eV.", "The easiest direction comes out as [104]. Spins along [1 0 −0.06] cost 0.0398 meV per magnetic atom more, and along [120], the hardest, 0.0914. The barrier between the first two is K = 0.050 MJ/m³. K is less than semilocal functionals usually miss by in an insulator, so which direction is easier isn't settled. The order has less symmetry than the crystal, and this is for the domain whose spins are reversed by the shortest step along [110] and kept by that along a.", "In meV per magnetic atom, the energy along [1 0 −0.06] less that along [104] is made of +0.049 from spin–orbit coupling in second variation and −0.009 from the dipolar fields between the atoms (without a sample's shape). Half the change in each element's spin–orbit energy is Fe +0.034, Ac −0.012, Te +0.011, O +0.017. That splits what two elements cause together equally between them, and would add up to the first part if second order were exact.", "Orbital moments are means over a site's atoms, projected on orthogonalised (Löwdin) atomic orbitals, in second variation, and positive where parallel to the atom's spin.", "The dipolar part is summed over the spin density of the run without spin–orbit coupling. It leaves out each atom's field on itself, taking an atom to be all the points that lie nearest to it. With touching spheres as the atoms, it would be −0.005 meV per magnetic atom, in place of −0.009.", "In its projected form, r²SCAN sees the spin density only along the direction that is being tested, so a tilt of the spins away from that direction has no exchange field.", "The finest k-mesh has 192 points, with a smearing of 0.05 eV. The directions are compared by their free energies at that smearing. The PAW data and the cutoff, of 594 eV, are the defaults of the DFT code."]}, "run_times": {"this_property": ["r²SCAN single point (36 atoms, 24 k-points, spin-polarised): 23 s on 8 vCPUs (Intel Xeon).", "NumPy and SciPy, dipolar sum over the spin density: 22 s on 8 vCPUs (Intel Xeon).", "r²SCAN single point with force-theorem magnetic anisotropy, continued from the converged state, 2 runs (36 atoms, 24 k-points, spin-polarised): 1.7 min and 5.9 min (192-point k-mesh for the non-self-consistent bands) on 8 vCPUs (Intel Xeon).", "Together these used 67 vCPU-minutes."]}}